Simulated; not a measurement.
{"formula": "Hf2ZrPd4Sb4", "space_group": "I-42m", "property": "effective masses", "method": {"name": "r²SCAN without spin–orbit coupling or phonons, as the bare bands' conductivity masses, averaged over each edge's carriers at 300 K", "program": "The DFT code and BoltzTraP2 26.3.1", "known_error": "In our tests against HSE06 with spin–orbit coupling, r²SCAN's mean masses were 8% off for the electrons of 12 semiconductors and 13% off for the holes of nine, which were mostly too light."}, "notes": ["A carrier's mass is the harmonic mean over directions.", "The distance to the next band is the least at one k-point, among the states within 0.1 eV of the edge.", "Spin–orbit coupling splits a degenerate valence top, and can make the holes' density-of-states mass lighter.", "Coordinates of k are in the reciprocal axes of the conventional cell."], "caution": "The crystal's structure or ground state is in some doubt; see the notes after the results.", "values": {"electron_mass_mₑ": 0.87, "electron_masses_by_direction_mₑ": {"in the ab plane": 1.0, "along c": 0.68}, "electron_density_of_states_mass_mₑ": 1.1, "effective_density_of_conduction_states_at_300_K_per_cm3": 2.9e+19, "conduction_bottom_at": "zone-boundary point k = (0, 0, 1)", "distance_to_the_next_conduction_band_eV": 0.04, "hole_mass_mₑ": 0.6, "hole_masses_by_direction_mₑ": {"in the ab plane": 0.57, "along c": 0.68}, "hole_density_of_states_mass_mₑ": 1.6, "effective_density_of_valence_states_at_300_K_per_cm3": 5e+19, "valence_top_at": "Γ", "distance_to_the_next_valence_band_eV": 0.0}, "structure": {"cell": {"a": 6.336, "c": 12.452}, "sites": [["Hf", "4d", 0, 0.5, 0.25], ["Zr", "2a", 0, 0, 0], ["Pd", "8i", 0.2407, 0.2407, 0.13], ["Sb", "4c", 0, 0.5, 0], ["Sb", "4e", 0, 0, 0.2606]], "relaxed_in": "r²SCAN", "starting_structure": "a calculated one from the Open Quantum Materials Database"}, "ground_state": {"method": "r²SCAN", "program": "dft", "energy_above_hull_meV_per_atom": 0, "magnetic_order": "none"}, "notes_on_the_results": {"notes": ["Two bands meet at the valence top.", "The remaining notes are on the crystal's structure and ground state.", "Without spin–orbit coupling, a narrow gap in r²SCAN of a compound of Sb, Te, Hg or Tl can be too wide as well as too narrow."]}, "run_times": {"this_property": ["r²SCAN single point with band energies (11 atoms, 5×5×5 k-mesh, bands at 27 k-points): 26 s on 4 vCPUs (AMD EPYC).", "r²SCAN single point with band energies, 5 runs (11 atoms, 5×5×5 k-mesh): from 27 s (bands at 249 k-points) to 35 s (bands at 320 k-points) on 16 vCPUs (AMD EPYC), summing to 2.6 min.", "BoltzTraP2, band interpolation and Boltzmann transport (11 atoms, 7 bands, 647 irreducible k-points): 12 s on 4 vCPUs (Intel Xeon).", "Together these used 45 vCPU-minutes."]}}